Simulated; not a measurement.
{"fragment": "NiCl2", "formula": "NiCl2", "covered_by": "H*, 12 in the cell, or 11.5 a nm²", "face": "δ-Ni₂Si(100)", "about": "Part of a network of reactions for the thermal atomic layer deposition of Ni2Si on itself. The slab was cut from the crystal at rev-vdW-DF2's lattice (a = 5.016, b = 3.715, c = 7.040 Å), and is 6.9 Å thick, with its lowest 44% of atoms held and Ni outermost. In rev-vdW-DF2 it had the lowest surface energy, by only 1 to 3%, of 57 endings of 9 low-index faces that aren't polar, each in its smallest cell, at chemical potentials midway between those of the film's equilibria with its two neighbouring solids. In rev-vdW-DF2's tests of this slab with Cl, CO and an adatom, a finer k-mesh than the energies' moved an energy of adsorption by up to 0.007 eV (0.5%), a wider cell (where the site was the same) by 0.009 eV (0.7%), and more held layers by 0.07 eV (5.0%), where the percentages are of those energies' mean size. The film is taken to be this form of the crystal, though it may grow in another, or be amorphous.", "method": "Plane-wave PAW DFT in our DFT code. rev-vdW-DF2 made the structures and vibrations, from starts that learned potentials proposed, and r²SCAN+rVV10, optB88-vdW and RPBE are single points on those structures. optB88-vdW is close kin to rev-vdW-DF2, so their agreement shows little. RPBE has no dispersion, so it binds large fragments too weakly, to the slab and to each other. A star marks what is adsorbed. Energies are electronic, with no zero-point energy unless they say so. PET-MAD ran with D3 dispersion. The slab is Ni48Si24, with its lowest 32 atoms held, in a cell of 1.05 nm² by 22.5 Å, with a dipole correction. Its k-mesh is 2×2 shifted for structures and 3×3 for energies, which are extrapolated from a Gaussian smearing of 0.2 eV. Each energy had a search for lower electronic states. rev-vdW-DF2's also tested for a magnet, and the other methods have spin only where it found one. In a bond or a structure the slab's atoms are marked (s) and the layer's (l), and z is from the slab's highest atom under the layer alone. Atoms count as bonded within 1.22 times the sum of their covalent radii plus 0.1 Å, and hollows of different stacking aren't told apart. Wavenumbers are with the slab held still, so by the reduced mass the stretch of a bond to one of its atoms is too low, by up to about half where that atom is much the lighter. The layer is held still too, so the stretch of a heavy atom's bond to one of its light atoms can be several times too low. The layer's copies are spectators, and whatever the equation names is added to them. Every structure has that same count, which stay whole on the slab but are arranged anew, and its energy is taken against the layer alone, as its own search arranged it, which needn't be the lowest way. What is added can squeeze the spectators into the rest of a small cell, which can cost more than on a wide face at this coverage. Only a metal atom that is added, bare or in a complex, may bond to spectators, and not if one of its ligands is their like. Any other bond to one counts as another species, and so as another step. Whether such a layer would form, or last at a process's temperature, isn't tested here.", "the_layer_alone_in_rev-vdW-DF2": {"copies_by_their_bonds": {"H to 1 Ni and 1 Si": 8, "H to 2 Ni": 4}}, "known_errors": ["Against 9 binding energies of H, O and small molecules on Ru, Rh and Ir, derived from measurements, the mean absolute error was 0.33 eV (29% of the mean size) in rev-vdW-DF2, 0.49 (43%) in r²SCAN+rVV10, 0.33 (29%) in optB88-vdW and 0.29 (25%) in RPBE. In rev-vdW-DF2, all of them were too strong. RPBE's error is mostly that of NH₃ and two alkanes, which it binds too weakly or not at all. In rev-vdW-DF2, 7 differences between them of over 0.2 eV (0.61 on average) were 25% off, and 100% had the right sign. So rev-vdW-DF2 missed our pass mark (0.2 eV and 25%, with differences under 50% off and 85% right in sign). Trends between faces are barely tested. No measured case had a halogen, a precursor or a large ligand, or was on Mo or a compound.", "In all 26 whole reactions that were checked against tabulated enthalpies (of metal halides, carbonyls and RuO₄), all four methods put the way from the gaseous precursor to the film too far uphill, by a mean 1.6 to 1.9 eV a molecule (47% to 57% of the mean size). Their spread doesn't show this error, and how it's shared among the steps is unknown.", "That check is of clean faces. Among spectators only two values were checked, water's binding among O on Ru and CO's barrier to burning among O on Rh (with 0.44 of a layer, against the measured 0.5), and the mean absolute error was 0.18 eV (20% of the mean size) in rev-vdW-DF2, 0.33 (37%) in r²SCAN+rVV10, 0.18 (21%) in optB88-vdW and 0.27 (30%) in RPBE. These are too few for a pass.", "A lower arrangement may exist. A fragment that is no step's reactant has seldom had such a start.", "Of 161 random states and tops on covered faces, a search twice as long from another seed found one lower by over 0.1 eV for 29 (18%), by 1.12 eV at most, and only a higher one for 25. It found one for 1 of the 2 that had none.", "In 14 random cases with no spin in the narrower cells, VASP's r²SCAN+rVV10 gave the saddles' heights over their two ends within 0.008 eV of this program's on average (1.0% of their mean size), and 0.04 eV at worst."], "search": "The learned potential PET-MAD relaxed 56 starts, and then 32 changes to the lowest. The starts brought the free molecule down onto the layer or into a hole in it, or took its poses from the clean face, so a lower form may lie behind a barrier. Some were set aside, as it broke up (3 starts). Another learned potential relaxed the lowest again. DFT relaxed 5 of the proposed structures.", "reaction": "NiCl2(g) → NiCl2*", "its_energy_eV": {"covered": {"rev-vdW-DF2": -2.64, "r²SCAN+rVV10": -2.49, "optB88-vdW": -2.55, "RPBE": -1.44, "range": "1.20 eV, 53% of their mean size (0.15 eV without RPBE)", "signs": "agree"}, "clean": {"rev-vdW-DF2": -3.88, "r²SCAN+rVV10": -3.69, "optB88-vdW": -3.79, "RPBE": -2.74}}, "rise_from_the_clean_face_eV": {"rev-vdW-DF2": 1.24, "r²SCAN+rVV10": 1.2, "optB88-vdW": 1.23, "RPBE": 1.31, "range": "0.11 eV, 9% of their mean size (0.04 eV without RPBE)", "signs": "agree"}, "entrance": "PET-MAD pressed the molecule through the layer onto the slab and lifted it off in several ways, and DFT relaxed only the highest point of the lowest one or two, with the height of its centre held and springs that keep its bonds from stretching far, which can raise it. A point whose layer then moved by over 0.8 Å is passed over, so the easiest way in may be lower. It lay 2.3 Å from the slab, and at -0.75 eV against the free molecule in rev-vdW-DF2. So no clear barrier over the gas was seen, but the potential may hide one further in. The layer moved by up to 0.3 Å in that relaxation, so a point further in may lie higher.", "in_rev-vdW-DF2": {"bonded": "Ni to 3 Ni and 1 Si; Cl to 1 Ni (×2); Ni to a spectator's H", "bonded_on_the_clean_face": "Ni to 2 Ni and 2 Si; Cl to 1 Ni; Cl to 2 Ni", "bonds_to_the_slab_Å": {"Ni1–Si(s)": [2.39], "Ni1–Ni(s)": [2.42, 2.44, 2.66], "Cl2–Ni(s)": [2.26], "Cl3–Ni(s)": [2.23]}, "own_bonds_Å": {"Ni1–Cl2": 2.19, "Ni1–Cl3": 2.2}, "bader_charge_e": -0.56, "bader_charges_e": {"Ni1": 0.36, "Cl2": -0.46, "Cl3": -0.47}, "work_function_eV": {"the_layer_alone": 5.33, "with_it": 5.63}, "wavenumbers_cm-1": "75 80 112 137 176 206 216 293 352", "to_the_nearest_spectators_Å": ["Ni1–H(l) 1.58", "Cl2–H(l) 2.66", "Cl3–H(l) 2.74"], "structure_Å": "Ni1 0.00 0.00 1.38; Cl2 1.39 -1.27 2.49; Cl3 -1.67 1.09 2.30; Ni(s) -0.61 -0.65 -1.13; Si(s) 0.95 1.01 -0.57; Ni(s) 1.79 -1.22 0.26; Ni(s) -1.36 1.57 0.14; H(l) -0.61 -1.09 0.42; H(l) 3.07 -0.30 0.68; H(l) -0.55 2.97 0.64"}, "run_times": ["a search for a fragment's layers with the learned potential PET-MAD (97 atoms): 1,831 s on 16 vCPUs (AMD EPYC).", "anneals by molecular dynamics, and relaxations with a learned potential, and not DFT (84 atoms): 115 s on one shared H100.", "relaxations with a learned potential, and not DFT, 2 runs (84 to 87 atoms): 1 to 2 s each on one shared H100.", "rev-vdW-DF2 relaxation of a slab in our DFT code, 10 runs (84 to 87 atoms): 44 to 141 s each on 16 vCPUs (AMD EPYC, Intel Xeon).", "rev-vdW-DF2 single point on a slab in our DFT code, with a search for lower electronic states, 7 runs (84 to 87 atoms): 35 to 773 s each on 16 vCPUs (AMD EPYC, Intel Xeon).", "a search for a fragment's poses with the learned potential PET-MAD (75 atoms): 474 s on 16 vCPUs (AMD EPYC).", "a search for a fragment's poses among spectators with the learned potential PET-MAD (87 atoms): 474 s on 16 vCPUs (AMD EPYC).", "r²SCAN+rVV10 single point on a slab in our DFT code, with a search for lower electronic states, 4 runs (84 to 87 atoms): 151 to 3,067 s each on 16 vCPUs (AMD EPYC, Intel Xeon).", "optB88-vdW single point on a slab in our DFT code, with a search for lower electronic states, 4 runs (84 to 87 atoms): 50 to 529 s each on 16 vCPUs (AMD EPYC, Intel Xeon).", "RPBE single point on a slab in our DFT code, with a search for lower electronic states, 4 runs (84 to 87 atoms): 35 to 1,689 s each on 16 vCPUs (AMD EPYC, Intel Xeon).", "rev-vdW-DF2 force constants of an adsorbate by finite differences in our DFT code (87 atoms): 400 s on 16 vCPUs (Intel Xeon).", "rev-vdW-DF2 relaxation with a molecule's height held in our DFT code, with the learned potential PET-MAD choosing the steps, 2 runs (87 atoms): 265 to 400 s each on 16 vCPUs (AMD EPYC)."]}